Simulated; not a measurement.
{"material": "ScAg4", "space_group": "I4/m (87)", "method": "Plane-wave PAW DFT in our DFT code, on a perfect, fully ordered crystal, which may really be disordered, or stable only at another pressure or temperature. The main method, r²SCAN, relaxed it at 0 K within its space group, and searched its primitive cell for a lower electronic or magnetic state. Its Fermi surface is in r²SCAN, PBEsol, LAK (the meta-GGA of Lebeda, Aschebrock and Kümmel), HSE06 and r²SCAN with spin–orbit coupling, all from that structure and any moments, with no further search. Spin–orbit coupling is left out unless it's named. The interpolated bands were cut into sheets at a row of energies, for a thermal mean at 295 K, and Chambers's formula was summed over the electrons' semiclassical orbits on them, without magnetic breakdown. Except in any section on phonons, the scattering isn't calculated. Every state is assumed to have either the same mean free path λ or the same relaxation time, whose size then cancels from the weak-field Hall coefficient.", "definitions": "The Hall tensor R is that of E = (R B) × J, and is negative for electrons. Its mean is a third of its trace. The Hall density is 1/|eR|, from that mean, and counts the carriers only for a single round pocket. ρλ is the resistivity times an equal path, and its mean is that of the mean conductivity. The Hall mobility is the size of the mean R over the mean resistivity, so in an anisotropic metal it mixes directions. It's left out where the anisotropy is extreme, or puts it above the mobility for every choice of axes. The ballistic conductance is per area of the named plane. x lies along a, y in the plane of a and b, and z at right angles to both.", "tests": "Our tests, as shares of a Hall tensor's largest component (or of 0.5e-10 m³/C, if that is more), for assumed scattering: in the main method, finer meshes and sheets moved about 4,000 metals' tensors at 0 K by a median 0.3%, about one in 100 by over 10%, and the worst by 56%. Our own sum over the triangles stands in for the orbits where the usual sheets failed, where ρλ differs over tenfold between directions, or where the tensors at 0 and 295 K lie very far apart. In PBEsol, VASP with BoltzTraP2 repeated 131 cells of up to 8 atoms within a median 2.5% for equal paths and 5% for equal times, though a tenth were over about 20% off, and the worst 73%. The finer settings moved the mean transverse magnetoresistance at 100 T nm by a median 0.3% of itself and up to 20%, where it's over 0.001%. HSE06's k-mesh is twice as coarse as the others', and neither it nor the phonons' meshes were tested.", "lab_check": "Our Hall coefficients missed their lab check, which was fixed beforehand for equal paths. In 15 nonmagnetic compounds at room temperature, two of them silicides and none an aluminide, the main method's differed from the measured ones by a median 59%, with one sign wrong, and 5 of 14 elements' signs were wrong too. For equal times the compounds' differed by 57%, with no sign wrong. With the phonons' own scattering they differed by 39%, with no sign wrong, in the 14 that gave a value. Most of the measurements are of films or were read off figures, and three doubtful ones were left out. Other studies of three of our worst misses, which we looked for only afterwards, differ from those used by up to tenfold and lie nearer to ours, so these figures may overstate our errors up to twofold.", "series": ["The Ag–Sc system: Hall coefficients"], "doubts": ["Some of these results are doubtful; see the notes after them."], "with_the_phonons'_scattering": {"method": "The linearised Boltzmann equation was solved at 295 K, at each functional's own 0 K lattice and without spin–orbit coupling, with harmonic phonons and their couplings from density-functional perturbation theory. It leaves out thermal expansion, anharmonicity, defects and all other scattering. The mean free path is ρλ over the resistivity, averaged over three axes.", "by_method": {"r²SCAN": {"Hall_coefficient_1e-10_m3_C": {"field along a": 1.76, "field along c": -0.482, "mean": 1.01}, "resistivity_uohm_cm": {"along a": 9.86, "along c": 9.46, "mean": 9.72}, "mean_free_path_nm": 16.6, "Hall_mobility_cm2_V_s": 10.0, "cell_lengths_A": [6.604, 6.604, 4.07]}}, "the_resistivity's_lab_check": "This method missed its lab check. At room temperature the main method differed from the measured phonon-limited resistivities of 10 compounds by a factor of 1.6 on average (7 too low). Studies of one compound can differ by 70%. It differed from 16 less certain values, most of which include defects' resistance, by a factor of 1.9 on average (15 too low)."}, "Hall_coefficient_at_295_K_for_assumed_scattering_1e-10_m3_C": {"r²SCAN": {"equal_mean_free_paths": {"field along a": 3.35, "field along c": 1.28, "mean": 2.66}, "equal_relaxation_times": {"field along a": 1.06, "field along c": -0.816, "mean": 0.435}}, "PBEsol": {"equal_mean_free_paths": {"field along a": 3.29, "field along c": 1.34, "mean": 2.64}, "equal_relaxation_times": {"field along a": 0.458, "field along c": -0.975, "mean": -0.02}}, "LAK": {"equal_mean_free_paths": {"field along a": 3.4, "field along c": 1.72, "mean": 2.84}, "equal_relaxation_times": {"field along a": 1.11, "field along c": -0.742, "mean": 0.495}}, "HSE06": {"equal_mean_free_paths": {"field along a": 3.28, "field along c": 0.872, "mean": 2.48}, "equal_relaxation_times": {"field along a": 1.17, "field along c": -1.12, "mean": 0.409}}, "r²SCAN with spin–orbit coupling": {"equal_mean_free_paths": {"field along a": 3.39, "field along c": 1.27, "mean": 2.69}, "equal_relaxation_times": {"field along a": 0.891, "field along c": -0.95, "mean": 0.277}}}, "its_mean_for_equal_paths": {"sign": "All 5 methods with a value have it positive, though they share that assumption.", "range_across_methods_1e-10_m3_C": 0.36, "as_percent_of_their_mean_size": 14.0}, "from_that_mean": {"r²SCAN": {"sign": "as of holes", "Hall_density_1e22_per_cm3": 2.35, "Hall_density_per_atom": 0.417, "Hall_mobility_for_each_nm_of_path_cm2_V_s": 1.64}, "PBEsol": {"sign": "as of holes", "Hall_density_1e22_per_cm3": 2.37, "Hall_density_per_atom": 0.42, "Hall_mobility_for_each_nm_of_path_cm2_V_s": 1.62}, "LAK": {"sign": "as of holes", "Hall_density_1e22_per_cm3": 2.2, "Hall_density_per_atom": 0.39, "Hall_mobility_for_each_nm_of_path_cm2_V_s": 1.74}, "HSE06": {"sign": "as of holes", "Hall_density_1e22_per_cm3": 2.52, "Hall_density_per_atom": 0.447, "Hall_mobility_for_each_nm_of_path_cm2_V_s": 1.56}, "r²SCAN with spin–orbit coupling": {"sign": "as of holes", "Hall_density_1e22_per_cm3": 2.32, "Hall_density_per_atom": 0.412, "Hall_mobility_for_each_nm_of_path_cm2_V_s": 1.65}}, "by_band_in_r²SCAN_for_equal_paths": {"about": "The bands near the Fermi level, upwards in energy, but for those with next to no part. Two that a screw axis sticks together on a face of the zone count as one.", "bands": [{"percent_of_the_conductivity": 39.1, "part_of_the_mean_Hall_coefficient_1e-10_m3_C": 3.19}, {"percent_of_the_conductivity": 53.5, "part_of_the_mean_Hall_coefficient_1e-10_m3_C": 0.568}, {"percent_of_the_conductivity": 7.4, "part_of_the_mean_Hall_coefficient_1e-10_m3_C": -1.1}]}, "magnetoresistance": {"about": "The rise of the resistivity in a field, in % and to no finer than 0.001, for equal paths. It depends only on the field times the path. A mean is over fields and currents along x, y and z. These values have no lab check.", "transverse_mean": {"r²SCAN": {"100 T nm": 1.2, "1000 T nm": 31.0}, "PBEsol": {"100 T nm": 1.2, "1000 T nm": 31.0}, "LAK": {"100 T nm": 1.2, "1000 T nm": 31.0}, "HSE06": {"100 T nm": 1.2, "1000 T nm": 30.0}, "r²SCAN with spin–orbit coupling": {"100 T nm": 1.1, "1000 T nm": 30.0}}, "longitudinal_mean": {"r²SCAN": {"100 T nm": 0.74, "1000 T nm": 16.0}, "PBEsol": {"100 T nm": 0.73, "1000 T nm": 15.0}, "LAK": {"100 T nm": 0.71, "1000 T nm": 16.0}, "HSE06": {"100 T nm": 0.71, "1000 T nm": 16.0}, "r²SCAN with spin–orbit coupling": {"100 T nm": 0.64, "1000 T nm": 15.0}}, "in_r²SCAN_at_100_T_nm": {"field along x": {"current along x": 0.83, "current along y": 1.4, "current along z": 1.2}, "field along y": {"current along x": 1.4, "current along y": 0.83, "current along z": 1.2}, "field along z": {"current along x": 1.1, "current along y": 1.1, "current along z": 0.56}}}, "Fermi_surface": {"r²SCAN": {"rho_lambda_1e-16_ohm_m2": {"along a": 16.6, "along c": 15.4, "mean": 16.2}, "mean_speed_1e5_m_s": 6.45, "ballistic_conductance_1e15_S_m2": {"(001)": 0.442, "(100)": 0.433, "(110)": 0.459, "(101)": 0.471, "(111)": 0.485}}, "PBEsol": {"rho_lambda_1e-16_ohm_m2": {"along a": 16.8, "along c": 15.3, "mean": 16.2}, "mean_speed_1e5_m_s": 6.21, "ballistic_conductance_1e15_S_m2": {"(001)": 0.446, "(100)": 0.43, "(110)": 0.454, "(101)": 0.471, "(111)": 0.484}}, "LAK": {"rho_lambda_1e-16_ohm_m2": {"along a": 16.6, "along c": 15.7, "mean": 16.3}, "mean_speed_1e5_m_s": 6.32, "ballistic_conductance_1e15_S_m2": {"(001)": 0.437, "(100)": 0.432, "(110)": 0.461, "(101)": 0.465, "(111)": 0.481}}, "HSE06": {"rho_lambda_1e-16_ohm_m2": {"along a": 16.3, "along c": 15.1, "mean": 15.9}, "mean_speed_1e5_m_s": 7.63, "ballistic_conductance_1e15_S_m2": {"(001)": 0.449, "(100)": 0.441, "(110)": 0.468, "(101)": 0.48, "(111)": 0.495}}, "r²SCAN with spin–orbit coupling": {"rho_lambda_1e-16_ohm_m2": {"along a": 16.7, "along c": 15.5, "mean": 16.3}, "mean_speed_1e5_m_s": 6.42, "ballistic_conductance_1e15_S_m2": {"(001)": 0.44, "(100)": 0.429, "(110)": 0.455, "(101)": 0.468, "(111)": 0.481}}}, "at_0_K": {"Hall_coefficient_1e-10_m3_C": {"r²SCAN": {"equal_mean_free_paths": {"field along a": 3.61, "field along c": 1.27, "mean": 2.83}, "equal_relaxation_times": {"field along a": 0.987, "field along c": -0.763, "mean": 0.404}}}, "largest_change_of_a_component_with_finer_meshes_and_sheets_in_r²SCAN": {"equal_mean_free_paths": {"1e-10_m3_C": 0.006, "percent_of_the_largest_component": 0.2}, "equal_relaxation_times": {"1e-10_m3_C": 0.002, "percent_of_the_largest_component": 0.2}}}, "copper_calculated_likewise": {"Hall_coefficient_at_295_K_1e-10_m3_C": {"with_the_phonons'_scattering": {"r²SCAN": -0.399, "PBEsol": -0.389, "RPBE": -0.477}, "equal_mean_free_paths": {"r²SCAN": -0.357, "PBEsol": -0.358, "LAK": -0.35, "HSE06": -0.375}, "equal_relaxation_times": {"r²SCAN": -0.452, "PBEsol": -0.453, "LAK": -0.444, "HSE06": -0.472}}, "transverse_magnetoresistance_at_100_T_nm_percent": {"r²SCAN": 0.027, "PBEsol": 0.027, "LAK": 0.027, "HSE06": 0.028}}, "structure_in_r²SCAN": {"conventional_cell": {"lengths_A": [6.6039, 6.6039, 4.0695], "angles_deg": [90.0, 90.0, 90.0]}, "primitive_vectors_A": [[-3.3019, 3.3019, 2.0348], [3.3019, -3.3019, 2.0348], [3.3019, 3.3019, -2.0348]], "fractional_sites": [["Sc", 0.0, 0.0, 0.0], ["Ag", 0.4004, 0.1995, 0.5999], ["Ag", 0.5996, 0.8005, 0.4001], ["Ag", 0.1995, 0.5996, 0.7991], ["Ag", 0.8005, 0.4004, 0.2009]]}, "notes_on_the_results": {"doubts": ["For a field along at least one axis, the Hall coefficient's sign depends on the scattering."]}, "run_times": ["r²SCAN relaxation of the crystal, with a search for lower electronic states, in our DFT code (5 atoms): 465 s on 32 vCPUs (Intel Xeon).", "r²SCAN Fermi sheets at 295 K, with their orbits in a magnetic field, in our DFT code (5 atoms): 210 s on 16 vCPUs (Intel Xeon).", "r²SCAN Fermi sheets at 0 K, with their orbits in a magnetic field, in our DFT code, 2 runs (5 atoms): 16 to 64 s each on 16 vCPUs (AMD EPYC, AMD EPYC 9R45).", "PBEsol Fermi sheets at 295 K, with their orbits in a magnetic field, in our DFT code (5 atoms): 90 s on 16 vCPUs (AMD EPYC).", "LAK Fermi sheets at 295 K, with their orbits in a magnetic field, in our DFT code (5 atoms): 123 s on 16 vCPUs (Intel Xeon).", "HSE06 Fermi sheets at 295 K, with their orbits in a magnetic field, in our DFT code (5 atoms): 187 s on 16 vCPUs (Intel Xeon).", "r²SCAN with spin–orbit coupling Fermi sheets at 295 K, with their orbits in a magnetic field, in our DFT code (5 atoms): 184 s on 16 vCPUs (Intel Xeon).", "r²SCAN phonons and their Hall coefficient, in our DFT code (5 atoms): 2,675 s on 32 vCPUs (Intel Xeon)."]}